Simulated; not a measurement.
{"formula": "ZrCo12B6", "space_group": "R-3m", "property": "magnetocrystalline anisotropy and orbital moments", "method": {"name": "r²SCAN with spin–orbit coupling, in the projected form, by second variation, summed by tetrahedra, without the spins' canting", "program": "dft", "known_error": "On 20 ferromagnetic metals in our tests, given their measured structures and orders, it had the measured easy direction for 16 and the anisotropy constant within a factor of two for 10, but another order can reverse its sign. r²SCAN has no unique form for spins that can tilt. On 60 random magnets with small cells, in the DFT code but with smearing, older PAW data and coarser k-meshes, the spin–orbit part in its multicollinear form, which we trust less, differed from the projected form's by a median of 21%, and had the other sign for 6."}, "notes": ["The anisotropy is for 0 K, and includes the dipolar energy. We haven't tested the orbital moments against measurements.", "An element's sites are numbered as they come in the structure.", "The remaining notes are on the crystal's structure and ground state.", "r²SCAN puts the magnetic metals Cr, Fe and Co too low in energy beside many of their compounds, so one that has been made can seem unstable, most of all where that element is among its competing phases.", "r²SCAN can give a metal moments that are too large, or that the real one lacks, and can choose the wrong order."], "structure": {"cell": {"a": 9.293, "c": 7.266}, "sites": [["Zr", "3a", 0, 0, 0], ["Co", "18g", 0.3685, 0, 0.5], ["Co", "18h", 0.0891, 0.9109, 0.3617], ["B", "18h", 0.1515, 0.8485, 0.6158]], "relaxed_in": "r²SCAN", "starting_structure": "a calculated one from the Alexandria database"}, "values": {"anisotropy_constant_MJ_per_m3": -0.33, "anisotropy_energy_meV_per_magnetic_atom": -0.062, "easy_plane_at_right_angles_to": "c", "direction_is_clear_of_the_k_point_error": true, "field_that_turns_it_out_of_the_plane_T": 1.4, "spin_magnetisation_T": 0.61, "orbital_moments_μB": {"spins along c": {"Zr": 0.001, "Co1": 0.011, "Co2": 0.047}, "spins along a": {"Zr": -0.012, "Co1": 0.008, "Co2": 0.058}}}, "ground_state": {"method": "r²SCAN", "program": "dft", "energy_above_hull_meV_per_atom": 91, "magnetic_order": "ferromagnetic"}, "notes_on_the_results": {"notes": ["Spin–orbit coupling is added to the collinear state by second variation. In r²SCAN the spin moments within atomic spheres are Zr −0.20, Co1 0.43, Co2 1.38, B −0.05 μB. The magnetic atoms are taken to be those of Co2.", "The spins lie in the plane at right angles to c. Along c they cost 0.062 meV per magnetic atom more, so K = −0.329 MJ/m³, to within about 0.034 from the k-points and how they are summed.", "In meV per magnetic atom, the energy along a less that along c is made of −0.042 from spin–orbit coupling in second variation with smearing, −0.013 from removing the smearing and −0.007 from the dipolar fields between the atoms (without a sample's shape). Half the change in each element's spin–orbit energy is Zr −0.004, Co −0.038, B +0.000. That splits what two elements cause together equally between them, and would add up to the first part if second order were exact.", "Orbital moments are means over a site's atoms, projected on orthogonalised (Löwdin) atomic orbitals, in second variation, and positive where parallel to the atom's spin.", "As a magnet it has no easy axis, and so no magnetic hardness.", "The dipolar part is summed over the spin density of the run without spin–orbit coupling. It leaves out each atom's field on itself, taking an atom to be all the points that lie nearest to it.", "In its projected form, r²SCAN sees the spin density only along the direction that is being tested, so a tilt of the spins away from that direction has no exchange field. Symmetry lets the spins cant when they lie along some of these directions. The projected form leaves out the energy of that canting, which can exceed the whole anisotropy, and reverse its sign.", "The finest k-mesh has 1,664 points. The directions' energies are summed on it by tetrahedra, which have no smearing but converge more slowly with the k-mesh. The density, the spin and orbital moments and the elements' shares have a Gaussian smearing of 0.1 eV. The PAW data and the cutoff, of 561 eV, are the defaults of the DFT code."]}, "run_times": {"this_property": ["r²SCAN single point (19 atoms, 208 k-points, spin-polarised): 76 s on 4 vCPUs (Intel Xeon).", "NumPy and SciPy, dipolar sum over the spin density: 19 s on 4 vCPUs (Intel Xeon).", "r²SCAN single point with force-theorem magnetic anisotropy, continued from the converged state (19 atoms, 208 k-points, 1,664-point k-mesh for the non-self-consistent bands, spin-polarised): 15 min on 4 vCPUs (Intel Xeon).", "Together these used 65 vCPU-minutes."]}}